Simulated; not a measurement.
{"formula": "SrIn2S4", "space_group": "Fddd", "property": "point defect", "of": {"defect": "interstitial In"}, "method": {"name": "HSE06 supercell at one k-point, with the atoms held where r²SCAN+rVV10 left them after a search in PBEsol, and corrected for its size", "program": "VASP 6.6.1, with our DFT code for the band gap and the permittivities, and pydefect 0.10.1 for the correction"}, "notes": ["Charges from +3 to +1 were calculated, in a supercell of 56 atoms whose images lie 12.3 Å apart. There, at one mean-value k-point, away from Γ, VASP relaxed eight defect structures with PBEsol, and then, with r²SCAN+rVV10, the best at each charge that the defect held. A relaxation stops, often at its first step in the second functional, once it is predicted to gain under 4 meV more in the first or 8 meV in the second, and that gain is counted. One that runs out of steps may have up to 50 meV left. The size correction (after Kumagai and Oba) uses a static permittivity of 8.1 to 10.9 by axis.", "Only its likeliest places were calculated, so a lower one may have been missed. Only the nearest neighbours are listed, so longer bonds may be left out.", "The remaining notes are on the crystal's structure and ground state.", "The gap in r²SCAN+rVV10 is typically 20 to 30% too narrow, by our tests."], "caution": "Some of these results are doubtful; see the notes after them.", "values": {"host_band_gap_eV": 3.22, "stable_charges": [3, 1, 0], "further_charges_may_be_stable": true, "transition_levels": [{"charges": "+3/+1", "above_valence_band_eV": 0.88, "below_conduction_band_eV": 2.34}, {"charges": "+1/0", "above_valence_band_eV": 3.17, "below_conduction_band_eV": 0.04, "kind": "shallow donor"}]}, "structure": {"origin_choice": 2, "cell": {"a": 13.066, "b": 20.901, "c": 21.098}, "sites": [["Sr", "8a", 0.125, 0.125, 0.125], ["Sr", "8b", 0.125, 0.125, 0.625], ["Sr", "16f", 0.125, 0.3717, 0.125], ["In", "32h", 0.0911, 0, 0.9464], ["In", "32h", 0.1242, 0.2507, 0.488], ["S", "32h", -0.0011, 0.0895, 0.9997], ["S", "32h", 0.006, 0.0016, 0.1565], ["S", "32h", 0.0014, 0.0888, 0.5], ["S", "32h", 0.0182, -0.0014, 0.6628]], "relaxed_in": "r²SCAN+rVV10", "starting_structure": "a measured one from the Crystallography Open Database"}, "ground_state": {"method": "r²SCAN+rVV10", "program": "our DFT code", "energy_above_hull_meV_per_atom": 0, "magnetic_order": "none"}, "notes_on_the_results": {"notes": ["VASP then ran HSE06 on three of the defect's structures and on the perfect cell, with the atoms held. Those are the states that were stable in r²SCAN or might become so, and the hybrid hasn't tested any other charge. The valence-band top is the perfect cell's highest level, moved by r²SCAN's step from its k-point to the true top, and the gap of 3.2 eV is HSE06's by our DFT code.", "As the Fermi level rises through the gap, the defect's charge goes from +3 to +1, then 0. (+3/+1) lies 0.88 eV above the valence-band top and 2.34 eV below the conduction-band bottom. It takes more than one electron at once, but there the charge +2 lies 0.09 eV higher, so near that a negative U isn't shown. (+1/0) is shallow: no supercell had that charge, and a hydrogen-like model with a calculated band mass of 0.29 free-electron masses binds it by roughly 0.043 eV. No negative state was found to be stable in the gap.", "Counting from the valence-band top, the study from r²SCAN+rVV10's energies, in the same gap, has (+3/+2) at 0.82 eV; (+2/+1) at 0.82 eV; (+1/0) shallow, about 0.043 eV from the conduction-band bottom by a hydrogen-like model.", "At a charge of +3, it has 4 S at 2.50 Å, and 2 S atoms have moved 0.7 Å towards it. At a charge of +1, it has 6 S at 2.87 to 3.40 Å, 4 In at 3.36 to 3.50 Å and 2 Sr at 3.47 Å.", "No run was made at a charge of 0, so a deeper state there isn't ruled out. No run was made at a negative charge, since the search stops where PBEsol shows no level of the defect's own for more electrons, so such a state isn't ruled out. No search was made for a distortion that traps its electron on the host's atoms, and one so light is taken to stay free.", "A shallow level's depth isn't the hybrid's own, since the model takes its mass and permittivity from the study in r²SCAN. HSE06 often makes so wide a gap too narrow, by a few tenths of an eV or, in the widest, by over 2 eV, so levels may lie further from one edge or both than is given, and one just inside the true gap may be missed."], "on_the_method": {"known_error": "This sort of defect wasn't checked systematically, but donors' levels deeper than 0.1 eV were 0.3 eV from measured ones on average, and anion vacancies' 0.5 eV."}}, "run_times": {"this_property": ["Our DFT code, r²SCAN single point, 2 runs (56 atoms): 15 s (2×2×2 k-mesh) and 24 s (3×3×3 k-mesh) on 16 vCPUs (AMD EPYC).", "Our DFT code, r²SCAN single point with band energies, 2 runs (56 atoms, 2×2×2 k-mesh): 33 s (bands at 11 k-points) and 68 s (bands at 36 k-points) on 16 vCPUs (AMD EPYC).", "Our DFT code, HSE06 single point with band energies (56 atoms, 4 k-points, bands at 2 k-points): 4.2 min on 32 vCPUs (AMD EPYC).", "Our DFT code, r²SCAN single point with band energies (56 atoms, 3×3×3 k-mesh, bands at 4 k-points): 26 s on 16 vCPUs (AMD EPYC).", "Our DFT code, r²SCAN DFPT Γ-point phonons, permittivity and Born charges with their ground state (56 atoms, 16 k-points, further k-points of its own for the field's response): 10 min on 16 vCPUs (AMD EPYC).", "pydefect, finite-size charge corrections, 14 runs: 2 to 3 s each on 4 vCPUs, summing to 35 s.", "Its runs, timed or not, include those on the perfect crystal, and the semilocal search for the defect's structures."]}}